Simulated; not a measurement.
{"title": "Selective deposition: binding and first reactions of Ru(EtCp)(dmpd) [(2,4-dimethylpentadienyl)(ethylcyclopentadienyl)ruthenium] on Si(100)-(2×1), with one H on each dimer atom", "notation": "A star marks what is bound to the surface. EtCp is ethylcyclopentadienyl and dmpd is 2,4-dimethylpentadienyl.", "series": [{"series": "Selective deposition: Ru(EtCp)(dmpd) [(2,4-dimethylpentadienyl)(ethylcyclopentadienyl)ruthenium] on each surface", "what_changes": "the surface"}, {"series": "Selective deposition: each precursor on Si(100)-(2×1), with one H on each dimer atom", "what_changes": "the precursor"}], "method": {"slab": "The slab was cut from the bulk crystal, with 7 atomic layers and an H-capped back. The lowest 2 layers and their H are held. For this record DFT relaxed all but the 32 held atoms of the slab's 80 (Si₅₆H₂₄), in a periodic cell of 10.87 by 10.87 Å at 90° (1.18 nm²) that is 32.5 Å high.", "dft": "Plane-wave PAW DFT, with a cutoff of 510 eV (around which the plane waves fade out), a 2×2 mesh of k-points shifted from Γ by 0.5 and 0.5 of a step, Gaussian smearing of 0.01 eV and a dipole correction. Each gas is one molecule in a box, at the same cutoff. Structures were converged on r²SCAN+rVV10's own forces, to 0.03 eV/Å unless a doubt says otherwise, by our optimiser, in which a learned potential only chooses the next point. Each energy is then a single point with a search for lower electronic states, magnetic ones included. The values in HSE06-D3(BJ), optB88-vdW, rev-vdW-DF2 and ωB97M-V are such single points on r²SCAN+rVV10's structures, and not those methods' own minima or saddles. ωB97M-V was run only where r²SCAN+rVV10 gives the slab a gap of over 1.2 eV in all the states concerned.", "search_for_poses": "Poses of the whole molecule were proposed by the learned potential PET-MAD-S 1.6.0 and another learned potential, from 240 starts and by brief heating. DFT relaxed 7 of the lowest. The bound state is the lowest that stayed whole, of those and of the reactions' own starts, and a lower one may exist.", "search_for_reactions": "The sorts of reaction were chosen by rule, from the molecule's groups and the face's sites. Each was searched with the potential PET-MAD (PET-MAD-S 1.6, learned from r²SCAN without spin), with D3(BJ) added, from many docked starts at a few sites of each kind and from the lowest poses, by climbing from half-made bonds and by driving them. A second search with a learned potential proposed further paths. DFT followed the likeliest paths of the likeliest sorts, going by their tops and by how firmly their products are held. A product is its own path's, and a lower one may lie at another site. A saddle has a negative curvature in DFT, and was followed down on both sides. No barrier was searched for between the gas, the bound state and a path's own start. A lower path, or another reaction altogether, may exist.", "warnings": "The optimiser's points go through the program's interface for dynamics, which can warn of a trajectory's energy whenever the search jumps to an unrelated structure. A real change of electronic state at a given structure shows against its single point, and is then listed as a doubt.", "states": "All of these are r²SCAN+rVV10's, unless a key names another method. An atom's number is its place in the cell, and a bonded neighbour is any atom within about 1.3 times the sum of the covalent radii, which at a saddle can be a mere contact. Energies count from the surface before the step, with any arriving gas far away. An imaginary wavenumber is from DFT's curvature along a direction that the optimiser's model gave, so its size is a lower limit. Bader's charges are left out where their basins were doubtful, and on a slab with covalent bonds between like atoms, where their signs can mislead. Löwdin's are on another scale, and are too positive by the electrons that their orbitals miss, as their mean shows. A slab's gap and edges are those of the whole thin slab at its k-points, surface states and underside included, so they aren't the material's own. Those points omit Γ, so they can overstate even the slab's gap, and serve only to compare states. Where a molecule has no bound empty level, its LUMO is a state of its box. The dipole is the whole cell's, and is positive where its positive end is on top. Lists of vibrations hold the other atoms still, and so can give a smaller imaginary one. Positions are those of the molecule and the atoms that hold it, with the vacuum along +z."}, "known_errors": ["This method's transition states missed our check against measurements: r²SCAN+rVV10 put 18 of 19, mostly of small molecules on silicon and metals, lower against the gas than experiments do, and was off by 0.38 eV on average (76% of their mean size, or 3.7 decades in a rate at 250 °C), and rev-vdW-DF2 by 0.30 eV (59%). A second check judged r²SCAN+rVV10's mean errors by pass marks that we fixed beforehand. Its measurements are mostly of small molecules, and its desorptions mostly of weakly bound ones, near 200 K. The 55 free-energy barriers to desorption from metals were 22% off, mostly too high, which passes, but is no better than guessing one value for all (rev-vdW-DF2 was 30% off, mostly too low, and misses). Without Au and Ag r²SCAN+rVV10's error is 32%, which would miss. The 31 on bare oxides and graphite were 18% off, which passes (rev-vdW-DF2 was 29% off, and misses). The 20 prefactors of desorption were 1.5 decades off, mostly too high, which only just passes, but is no better than guessing one value for all. The 16 free-energy barriers to a first reaction on metals were 26% off, mostly too low, which misses (rev-vdW-DF2 was 26% off, mostly too low, and misses). The 14 free-energy barriers to a layer's decomposition on metals were 51% off, mostly too high, which misses, and is no better than guessing one value for all (rev-vdW-DF2 was 50% off, and misses). The worst was four times too high, in a perfect layer that left its fragments no free site, and 3 more layers gave no value. The 10 chances that a precursor reacts at a collision were 4.2 decades off, too high in 8, which misses, and is no better than guessing one value for all (rev-vdW-DF2 was 4.0 decades off, too high in 8, and misses). About half of those references are our estimates from the dose that saturates a face, whereas the calculation is for its best site. The 12 chances that H₂ or CH₄ reacts at a collision with a metal were 1.6 decades off, too high in 12, which passes (rev-vdW-DF2 was 1.0 decades off, too high in 10, and passes). The 43 full layers' densities were 27% off, which misses. On metals the outcome was right for 42 of 43 molecules that react on heating, and 18 of 27 that leave whole, which misses. Another 5 of its slowest cases hadn't ended. No rate was checked for a precursor of Mo, Ru or Hf, on a native oxide, or for any precursor on a layer.", "In r²SCAN+rVV10, 39 bound states moved by 0.02 eV on average (1% of the binding), and by 0.2 eV at most. The tops of 34 fastest reactions moved by 0.11 eV (11% of the barrier): four were lower by 0.1 to 0.5 eV, and three were higher, the worst by 0.8 and 1.2 eV. Once a slower reaction's top fell by 0.5 eV, which made it the fastest. Both searches share their potentials and their rules for sites, so they can miss the same path.", "Outside the rates, energies are electronic ones, extrapolated to no smearing, with no zero-point, thermal or entropy terms and no spin–orbit coupling. They hold for this slab and coverage, and the slab's size wasn't varied for this case.", "The face is one ideal slab, without steps, defects or impurities other than any that its description names, and it carries one such molecule in each cell.", "These are calculated steps on ideal slabs, and no forecast of whether or where a film grows, even where the methods agree. A rule that we built on such steps called 22 of 50 published cases of selective deposition rightly (44%), where always saying “no selectivity” gets 25.", "Our H-terminated Si(100) is taken to keep all its H, but a dimer's loss of H₂ costs only 2.2 eV on average in r²SCAN+rVV10. So a hot face has some bare dimers, whose reactions are left out, and can outweigh those that are given."], "doubts": ["This is the flat monohydride, whereas a wafer that was last cleaned in HF is rougher and richer in H.", "Some of these results are doubtful; see the notes after them."], "binding": {"value": {"quantity": "adsorption energy, which is negative where it binds. With its sign turned it's the barrier to desorption, if none lies in the way of adsorption", "eV": {"r²SCAN+rVV10": -0.63, "HSE06-D3(BJ)": -0.79, "optB88-vdW": -0.86, "rev-vdW-DF2": -0.63, "ωB97M-V": -0.78}, "agreement": "The slab's 5 methods with dispersion agree on the sign, and span 0.23 eV, or 37% of r²SCAN+rVV10's value."}, "relaxed_poses_above_the_lowest_in_r²SCAN+rVV10_eV": "0.00, 0.05, 0.07, 0.08, 0.10, 0.29, 0.37 (it reacted). These are the relaxations' own energies, before any search for a lower magnetic state.", "held_by": "no bond or hydrogen bond, going by distances", "shortest_distances_Å": {"its Ru to the face's H": 2.92}, "states": {"the surface alone": {"bonded_neighbours_Å": {"H77": "Si53 1.49"}, "loewdin_charges_e": {"H77": -0.04, "mean of all atoms": 0.04}, "gap_eV": {"r²SCAN+rVV10": 1.69, "HSE06-D3(BJ)": 2.12}, "band_edges_from_the_vacuum_eV": {"r²SCAN+rVV10": {"highest_filled": -5.24, "lowest_empty": -3.56}, "HSE06-D3(BJ)": {"highest_filled": -5.49, "lowest_empty": -3.37}}, "dipole_e_Å": 0.04}, "the free molecule": {"bonded_neighbours_Å": {"Ru81": "10 C at 2.15 to 2.25", "C104": "H114 1.08, H115 1.09, C102 1.43, Ru81 2.16"}, "loewdin_charges_e": {"Ru81": 0.71, "C104": -0.44, "mean of all atoms": 0.04}, "homo_lumo_gap_eV": {"r²SCAN+rVV10": 3.93, "HSE06-D3(BJ)": 4.75}}, "the bound molecule": {"bonded_neighbours_Å": {"H77": "Si53 1.49", "Ru81": "10 C at 2.15 to 2.23", "C104": "H114 1.08, H115 1.09, C102 1.43, Ru81 2.17"}, "loewdin_charges_e": {"H77": -0.04, "Ru81": 0.72, "C104": -0.43, "mean of all atoms": 0.04}, "gap_eV": {"r²SCAN+rVV10": 1.42, "HSE06-D3(BJ)": 2.11}, "dipole_e_Å": 0.37}}, "vibrations": {"method": "r²SCAN+rVV10, harmonic, with imaginary wavenumbers written as negative", "moving_atoms": "C14H20Ru", "zero_point_energy_less_the_reactants_eV": 0.01, "wavenumbers_per_cm": [3224, 3212, 3201, 3198, 3170, 3161, 3117, 3106, 3102, 3094, 3091, 3085, 3083, 3076, 3069, 3051, 3015, 3010, 3010, 3004, 1514, 1507, 1500, 1489, 1487, 1485, 1482, 1477, 1475, 1468, 1456, 1425, 1404, 1400, 1393, 1390, 1387, 1378, 1370, 1332, 1294, 1285, 1246, 1230, 1203, 1079, 1074, 1066, 1055, 1054, 1047, 1042, 1033, 1023, 1005, 990, 977, 964, 931, 921, 907, 899, 879, 871, 853, 843, 822, 818, 803, 790, 786, 674, 617, 607, 600, 560, 537, 466, 451, 446, 437, 425, 397, 376, 344, 332, 311, 257, 239, 219, 216, 212, 205, 188, 146, 128, 106, 87, 63, 49, 39, 31, 28, 15, 11]}, "positions_Å": "Si53 7.63 5.96 14.94; H77 8.00 5.62 16.35; Ru81 9.34 5.40 18.94; C82 8.49 7.40 18.63; C83 9.57 7.49 19.58; C84 10.78 8.36 19.45; C85 10.44 9.84 19.54; C86 9.18 6.71 20.72; C87 7.90 6.15 20.47; C88 7.47 6.58 19.18; H89 8.46 7.89 17.66; H90 11.50 8.08 20.22; H91 11.27 8.16 18.49; H92 9.97 10.08 20.49; H93 9.75 10.13 18.74; H94 11.34 10.46 19.44; H95 9.77 6.59 21.62; H96 7.34 5.51 21.13; H97 6.55 6.31 18.68; C98 10.75 5.26 17.32; C99 11.32 4.67 18.49; C100 12.59 5.21 19.07; C101 10.63 3.67 19.24; C102 9.28 3.24 19.04; C103 8.62 2.45 20.14; C104 8.55 3.67 17.90; H105 11.24 6.17 16.99; H106 10.36 4.67 16.50; H107 12.75 6.25 18.77; H108 13.45 4.63 18.70; H109 12.60 5.16 20.16; H110 11.09 3.37 20.18; H111 9.07 2.64 21.11; H112 8.70 1.38 19.93; H113 7.56 2.69 20.19; H114 8.95 3.57 16.90; H115 7.47 3.49 17.94"}, "reactions": [{"sort": "exchange of its dmpd with the face's Si–H", "equation": "Si–H* + Ru(EtCp)(dmpd) → Si–Ru(EtCp)* + Hdmpd", "outcome": "A separate search of ours, for the same reaction on this slab, found a lower path, at the same site or an equivalent one. The top that is given is its highest saddle. That path's product lies at about -0.6 eV in r²SCAN+rVV10, but the products that are given are the first search's. Any doubts or notes on a saddle or a path are the first search's. The product has a lower form, which DFT relaxed from another start, and the way to it wasn't calculated.", "doubts": ["Some of these results are doubtful; see the notes after them."], "values": [{"quantity": "barrier, from the bound molecule to the approximate top", "eV": {"r²SCAN+rVV10": 1.41, "HSE06-D3(BJ)": 1.42, "optB88-vdW": 1.43, "rev-vdW-DF2": 1.37}, "agreement": "The slab's 4 methods with dispersion span 0.06 eV, or 4% of r²SCAN+rVV10's value."}, {"quantity": "energy of the approximate top, from the reactants apart", "eV": {"r²SCAN+rVV10": 0.79, "HSE06-D3(BJ)": 0.63, "optB88-vdW": 0.57, "rev-vdW-DF2": 0.75}, "agreement": "The slab's 4 methods with dispersion agree on the sign, and span 0.22 eV, or 28% of r²SCAN+rVV10's value."}, {"quantity": "reaction energy with all the products on the surface, from the reactants apart", "eV": {"r²SCAN+rVV10": -0.56, "HSE06-D3(BJ)": -0.78, "optB88-vdW": -0.76, "rev-vdW-DF2": -0.51}, "agreement": "The slab's 4 methods with dispersion agree on the sign, and span 0.27 eV, or 48% of r²SCAN+rVV10's value."}, {"quantity": "reaction energy with the by-product in the gas, from the reactants apart", "eV": {"r²SCAN+rVV10": 1.14, "HSE06-D3(BJ)": 0.95, "optB88-vdW": 0.96, "rev-vdW-DF2": 1.09}, "agreement": "The slab's 4 methods with dispersion agree on the sign, and span 0.19 eV, or 17% of r²SCAN+rVV10's value."}, {"quantity": "the same, with the product in its settled form", "eV": {"r²SCAN+rVV10": 0.47, "HSE06-D3(BJ)": 0.34, "optB88-vdW": 0.36, "rev-vdW-DF2": 0.44}, "agreement": "The slab's 4 methods with dispersion agree on the sign, and span 0.13 eV, or 28% of r²SCAN+rVV10's value."}, {"quantity": "desorption energy of the by-product, which includes the surface's relaxation afterwards, with no barrier searched for", "eV": {"r²SCAN+rVV10": 1.7, "HSE06-D3(BJ)": 1.73, "optB88-vdW": 1.72, "rev-vdW-DF2": 1.6}, "agreement": "The slab's 4 methods with dispersion agree on the sign, and span 0.13 eV, or 8% of r²SCAN+rVV10's value."}], "states": [{"state": "the approximate top", "lengths_Å": {"H79–C104": 1.12, "Ru81–Si55": 3.82, "Si55–H79": 2.89, "Ru81–C98": 2.21, "Ru81–C99": 2.18, "Ru81–C101": 2.18, "Ru81–C102": 2.19, "Ru81–C104": 2.56}, "bonded_neighbours_Å": {"Si55": "Si47 2.38, Si42 2.38, Si54 2.43", "H79": "C104 1.12", "Ru81": "9 C at 2.13 to 2.24", "C98": "H106 1.08, H105 1.08, C99 1.41, Ru81 2.21", "C99": "C98 1.41, C101 1.43, C100 1.50, Ru81 2.18", "C101": "H110 1.09, C102 1.41, C99 1.43, Ru81 2.18", "C102": "C101 1.41, C104 1.50, C103 1.50, Ru81 2.19", "C104": "H115 1.09, H114 1.09, H79 1.12, C102 1.50"}, "loewdin_charges_e": {"Si55": -0.28, "H79": 0.18, "Ru81": 0.76, "C98": -0.39, "C99": 0.06, "C101": -0.17, "C102": 0.04, "C104": -0.43, "mean of all atoms": 0.04}, "gap_eV": {"r²SCAN+rVV10": 0.57, "HSE06-D3(BJ)": 0.98}, "dipole_e_Å": 1.44}, {"state": "the path's end", "is": "a minimum", "energy_eV": -0.56, "lengths_Å": {"H79–C98": 1.13, "Ru81–Si55": 2.44, "Si55–H79": 2.74, "Ru81–C98": 2.74, "Ru81–C99": 3.24, "Ru81–C101": 3.0, "Ru81–C102": 2.19, "Ru81–C104": 2.16}, "bonded_neighbours_Å": {"Si55": "Si47 2.39, Si42 2.42, Si54 2.44, Ru81 2.44", "H79": "C98 1.13, Ru81 1.96", "Ru81": "H79 1.96, C87 2.14, C88 2.14, C104 2.16, C102 2.19, C82 2.22, C86 2.23, C83 2.27, Si55 2.44", "C98": "H105 1.09, H106 1.10, H79 1.13, C99 1.49", "C99": "C101 1.34, C98 1.49, C100 1.50", "C101": "H110 1.09, C99 1.34, C102 1.47", "C102": "C104 1.42, C101 1.47, C103 1.51, Ru81 2.19", "C104": "H114 1.09, H115 1.09, C102 1.42, Ru81 2.16"}, "loewdin_charges_e": {"Si55": -0.01, "H79": 0.13, "Ru81": 0.62, "C98": -0.41, "C99": 0.07, "C101": -0.16, "C102": 0.0, "C104": -0.4, "mean of all atoms": 0.04}, "gap_eV": {"r²SCAN+rVV10": 1.64, "HSE06-D3(BJ)": 2.08}, "dipole_e_Å": 0.81, "other_bonds_since_the_reactants": "H79–Ru81 formed"}, {"state": "the surface after the step", "is": "a minimum", "lengths_Å": {"Ru81–Si55": 2.22}, "bonded_neighbours_Å": {"Si55": "Ru81 2.22, Si42 2.36, Si54 2.38, Si47 2.58", "Ru81": "C88 2.11, C82 2.14, C83 2.22, C87 2.24, C86 2.30, Si55 2.22, Si47 2.50"}, "loewdin_charges_e": {"Si55": 0.03, "Ru81": 0.42, "mean of all atoms": 0.04}, "gap_eV": {"r²SCAN+rVV10": 1.15, "HSE06-D3(BJ)": 1.74}, "band_edges_from_the_vacuum_eV": {"r²SCAN+rVV10": {"highest_filled": -4.35, "lowest_empty": -3.2}, "HSE06-D3(BJ)": {"highest_filled": -4.78, "lowest_empty": -3.04}}, "dipole_e_Å": 0.37, "other_bonds_since_the_reactants": "Si47–Ru81 formed"}, {"state": "the settled product", "bonded_neighbours_Å": {"Si55": "Si47 2.28, Si42 2.31, Si54 2.40, Ru81 2.40", "Ru81": "C86 2.15, C87 2.17, C88 2.20, C82 2.22, C83 2.25, Si56 2.37, Si55 2.40, Si47 2.46"}, "loewdin_charges_e": {"Si55": -0.05, "Ru81": 0.48, "mean of all atoms": 0.04}, "gap_eV": {"r²SCAN+rVV10": 0.7, "HSE06-D3(BJ)": 1.2}, "dipole_e_Å": 0.53}], "vibrations_at_its_top": {"method": "r²SCAN+rVV10, harmonic, with imaginary wavenumbers written as negative", "moving_atoms": "C14H21RuSi", "zero_point_energy_less_the_reactants_eV": 0.08, "wavenumbers_per_cm": [3235, 3232, 3223, 3212, 3200, 3135, 3133, 3113, 3109, 3104, 3104, 3101, 3078, 3068, 3058, 3023, 3022, 3017, 3015, 3001, 2662, 1524, 1513, 1504, 1490, 1485, 1482, 1479, 1477, 1475, 1472, 1465, 1429, 1420, 1405, 1401, 1399, 1393, 1390, 1384, 1375, 1355, 1329, 1283, 1280, 1247, 1229, 1184, 1078, 1071, 1068, 1064, 1057, 1051, 1046, 1034, 1006, 1002, 990, 978, 969, 934, 927, 919, 906, 883, 875, 846, 837, 829, 821, 792, 775, 684, 611, 594, 593, 564, 485, 470, 440, 430, 414, 402, 364, 352, 330, 327, 326, 306, 296, 273, 255, 224, 216, 213, 206, 194, 182, 157, 124, 101, 76, 74, 56, 46, 39, 32, 25, 16, -86]}, "positions_Å": {"the approximate top": "Si42 6.93 9.48 13.78; Si47 9.54 12.09 13.75; Si54 10.30 8.73 14.97; Si55 8.60 10.45 15.18; H79 6.28 10.91 16.85; Ru81 7.29 11.70 18.54; C82 8.93 12.59 19.57; C83 7.79 13.47 19.64; C84 7.14 13.99 20.88; C85 7.78 15.30 21.34; C86 7.49 13.88 18.30; C87 8.43 13.27 17.43; C88 9.32 12.47 18.20; H89 9.41 12.12 20.41; H90 6.07 14.15 20.70; H91 7.22 13.24 21.68; H92 7.69 16.07 20.57; H93 8.85 15.16 21.55; H94 7.31 15.67 22.25; H95 6.69 14.54 18.00; H96 8.44 13.35 16.35; H97 10.12 11.86 17.80; C98 7.60 9.51 18.62; C99 6.97 9.96 19.81; C100 7.65 9.75 21.13; C101 5.78 10.75 19.80; C102 5.14 11.33 18.67; C103 4.05 12.33 18.92; C104 5.26 10.80 17.28; H105 8.59 9.10 18.71; H106 7.04 9.15 17.77; H107 8.72 9.64 21.00; H108 7.28 8.82 21.59; H109 7.46 10.56 21.83; H110 5.49 11.16 20.76; H111 4.10 12.77 19.91; H112 3.07 11.85 18.81; H113 4.08 13.13 18.17; H114 5.04 9.73 17.20; H115 4.61 11.36 16.61", "the surface after the step": "Si42 6.90 9.41 13.67; Si47 9.53 12.32 14.03; Si54 10.44 8.50 14.94; Si55 8.68 10.10 15.05; Ru81 8.16 11.99 16.09; C82 8.40 11.62 18.19; C83 7.21 12.39 18.06; C84 5.84 11.97 18.51; C85 5.40 10.61 17.98; C86 7.58 13.68 17.54; C87 8.96 13.70 17.30; C88 9.49 12.41 17.67; H89 8.48 10.63 18.60; H90 5.83 11.96 19.60; H91 5.12 12.74 18.20; H92 6.11 9.83 18.26; H93 5.35 10.62 16.89; H94 4.42 10.34 18.37; H95 6.90 14.49 17.34; H96 9.52 14.52 16.89; H97 10.53 12.12 17.67"}, "notes_on_the_results": {"doubts": ["Its top is a saddle that a separate search of ours found, and wasn't converged again here.", "In saddle 1 the molecule comes within 2.6 Å of its periodic image, so the values are those of a crowded layer."]}}, {"sort": "exchange of its EtCp with the face's Si–H", "equation": "Si–H* + Ru(EtCp)(dmpd) → Si–Ru(dmpd)* + EtCpH, with further changes of bonds", "reacting_bonds": {"where_the_path's_search_began": "at a SiH bonded to three Si, with that group's own hydrogen", "bonds_to_form": ["H73–C88", "Ru81–Si49"], "bonds_to_break": ["Si49–H73"], "bonds_free_to_break_or_stay": ["Ru81–C82", "Ru81–C83", "Ru81–C86", "Ru81–C87", "Ru81–C88"]}, "outcome": "Two saddles were found on the path. Another proposed path has a saddle 0.16 eV lower in r²SCAN+rVV10, but was passed over, as its product was poorer or its other stages higher or not found.", "doubts": ["Some of these results are doubtful; see the notes after them."], "values": [{"quantity": "barrier, from the bound molecule to the highest saddle", "eV": {"r²SCAN+rVV10": 1.66, "HSE06-D3(BJ)": 1.77, "optB88-vdW": 1.56, "rev-vdW-DF2": 1.59}, "agreement": "The slab's 4 methods with dispersion span 0.21 eV, or 13% of r²SCAN+rVV10's value."}, {"quantity": "energy of the highest saddle, from the reactants apart", "eV": {"r²SCAN+rVV10": 1.03, "HSE06-D3(BJ)": 0.98, "optB88-vdW": 0.7, "rev-vdW-DF2": 0.96}, "agreement": "The slab's 4 methods with dispersion agree on the sign, and span 0.33 eV, or 32% of r²SCAN+rVV10's value."}, {"quantity": "reaction energy with all the products on the surface, from the reactants apart", "eV": {"r²SCAN+rVV10": 0.33, "HSE06-D3(BJ)": 0.27, "optB88-vdW": 0.03, "rev-vdW-DF2": 0.27}, "agreement": "The slab's 4 methods with dispersion agree on the sign, and span 0.30 eV, or 91% of r²SCAN+rVV10's value."}, {"quantity": "reaction energy with the by-product in the gas, from the reactants apart", "eV": {"r²SCAN+rVV10": 0.55, "HSE06-D3(BJ)": 0.48, "optB88-vdW": 0.46, "rev-vdW-DF2": 0.48}, "agreement": "The slab's 4 methods with dispersion agree on the sign, and span 0.09 eV, or 16% of r²SCAN+rVV10's value."}, {"quantity": "desorption energy of the by-product, which includes the surface's relaxation afterwards, with no barrier searched for", "eV": {"r²SCAN+rVV10": 0.22, "HSE06-D3(BJ)": 0.21, "optB88-vdW": 0.44, "rev-vdW-DF2": 0.21}, "agreement": "The slab's 4 methods with dispersion agree on the sign, and span 0.23 eV, or 105% of r²SCAN+rVV10's value."}], "notes": ["Where two minima follow each other on the path, the saddle between them wasn't located. They can differ in conformation or in bonding."], "states": [{"state": "saddle 1", "is": "a saddle", "energy_eV": 1.03, "lengths_Å": {"H73–C88": 2.59, "Ru81–Si49": 3.52, "Si49–H73": 1.57, "Ru81–C82": 2.16, "Ru81–C83": 2.19, "Ru81–C86": 2.15, "Ru81–C87": 2.22, "Ru81–C88": 2.13}, "angles_deg": {"Si49–H73–C88": 123, "Ru81–C88–H73": 48, "H73–Si49–Ru81": 6, "C82–Ru81–Si49": 85, "C83–Ru81–Si49": 121, "C86–Ru81–Si49": 142, "C87–Ru81–Si49": 109, "C88–Ru81–Si49": 77}, "imaginary_wavenumber_per_cm": 169, "bonded_neighbours_Å": {"Si49": "H73 1.57, Si41 2.35, Si48 2.36, Si52 2.40", "H73": "Si49 1.57, Ru81 1.97", "Ru81": "H73 1.97, 8 C at 2.13 to 2.28", "C82": "H89 1.08, C83 1.42, C88 1.45, Ru81 2.16", "C83": "C82 1.42, C86 1.45, C84 1.49, Ru81 2.19", "C86": "H95 1.08, C87 1.43, C83 1.45, Ru81 2.15", "C87": "H96 1.08, C88 1.42, C86 1.43, Ru81 2.22", "C88": "H97 1.08, C87 1.42, C82 1.45, Ru81 2.13"}, "loewdin_charges_e": {"Si49": 0.12, "H73": -0.08, "Ru81": 0.7, "C82": -0.19, "C83": 0.04, "C86": -0.17, "C87": -0.21, "C88": -0.14, "mean of all atoms": 0.04}, "gap_eV": {"r²SCAN+rVV10": 0.73, "HSE06-D3(BJ)": 1.23}, "dipole_e_Å": 0.56, "other_bonds_since_the_reactants": "Ru81–C99 and Ru81–C101 parted"}, {"state": "the path's end", "is": "a minimum", "energy_eV": 0.33, "lengths_Å": {"H73–C88": 1.12, "Ru81–Si49": 2.48, "Si49–H73": 3.27, "Ru81–C82": 2.25, "Ru81–C83": 2.31, "Ru81–C86": 2.25, "Ru81–C87": 2.17, "Ru81–C88": 2.44}, "bonded_neighbours_Å": {"Si49": "Si48 2.40, Si41 2.40, Si52 2.45, Ru81 2.48", "H73": "C88 1.12", "Ru81": "8 C at 2.09 to 2.44, Si49 2.48", "C82": "H89 1.08, C83 1.40, C88 1.50, Ru81 2.25", "C83": "C82 1.40, C86 1.43, C84 1.49, Ru81 2.31", "C86": "H95 1.08, C87 1.41, C83 1.43, Ru81 2.25", "C87": "H96 1.08, C86 1.41, C88 1.50, Ru81 2.17", "C88": "H97 1.10, H73 1.12, C82 1.50, C87 1.50, Ru81 2.44"}, "loewdin_charges_e": {"Si49": -0.05, "H73": 0.18, "Ru81": 0.66, "C82": -0.2, "C83": 0.06, "C86": -0.18, "C87": -0.15, "C88": -0.28, "mean of all atoms": 0.04}, "gap_eV": {"r²SCAN+rVV10": 1.63, "HSE06-D3(BJ)": 2.07}, "dipole_e_Å": 0.8, "other_bonds_since_the_reactants": "Ru81–C99 and Ru81–C101 parted"}, {"state": "the surface after the step", "is": "a minimum", "lengths_Å": {"Ru81–Si49": 2.36}, "bonded_neighbours_Å": {"Si49": "Ru81 2.36, Si52 2.37, Si48 2.38, Si41 2.39", "Ru81": "H80 1.60, C101 2.22, C102 2.22, C99 2.23, C104 2.27, C98 2.27, Si49 2.36, Si56 2.36, Si48 2.50"}, "loewdin_charges_e": {"Si49": 0.08, "Ru81": 0.52, "mean of all atoms": 0.04}, "gap_eV": {"r²SCAN+rVV10": 1.28, "HSE06-D3(BJ)": 1.7}, "band_edges_from_the_vacuum_eV": {"r²SCAN+rVV10": {"highest_filled": -4.55, "lowest_empty": -3.26}, "HSE06-D3(BJ)": {"highest_filled": -4.76, "lowest_empty": -3.06}}, "dipole_e_Å": 0.45, "other_bonds_since_the_reactants": "Si48–Ru81, Si56–Ru81 and H80–Ru81 formed, and Si56–H80 parted"}], "notes_on_the_results": {"doubts": ["Si49–H73 parted between intermediate 1 and intermediate 2, where no saddle was located, so the saddles given are those of other parts of the step.", "By the surface after the step, Si56–H80 parted too. The energies include that."]}}], "other_sorts_that_were_searched": [{"sort": "scission of its Ru–dmpd bond", "equation": "Ru(EtCp)(dmpd) → Ru(EtCp)* + dmpd*", "outcome": "The potential ranked it behind those above, so DFT didn't follow it."}], "rates": {"about": "Rates are by transition-state theory, from each named method's energies on r²SCAN+rVV10's structures, with a value for each temperature. The spread is the range of the methods' logarithms. rev-vdW-DF2 and optB88-vdW are close kin, so their agreement shows little. Gases are ideal, with their translation, rigid rotation, symmetry number and spin. Calculated vibrations are r²SCAN+rVV10's harmonic ones, of the whole molecule and of the surface's light atoms that it engages. A small imaginary one counts as real, and any under 50 cm⁻¹ is raised to that. Estimated vibrations come from a rule of ours, which turns a gas's rigid motions into soft vibrations and is fitted to calculated ones, so their prefactors are only typical ones. On 919 calculated states, most of them outside that fit, it misses the free energy's thermal part by 12% on average (about 13-fold in a rate at 280 °C), and by far more with bulky ligands, so it's shifted to match a like calculated state where there is one. Every site is taken to cover 0.2 nm², to match the calculated one, to ignore its neighbours and to trap each molecule that strikes it while it's empty. Desorption follows from that by detailed balance. “At once” marks a constant over kT/h, about 10¹³ s⁻¹, where this theory fails and no spread is given. A reaction's rate is how fast an unreacted site is converted for good, if that were its only reaction. A product can fall back until its by-product leaves, or until a further step uses it up, which is assumed to take a second. Only the time that a site spends unreacted is counted, so a rate can exceed that step's. The rate includes the wait for a molecule, so it can't exceed the collisions, and methods that all reach that limit may still differ on the barrier. Tunnelling, other conformers and a weakly bound molecule's free gliding are left out, so the spread isn't the whole error. These are single steps on an ideal face, and not rates of growth.", "celsius": [150, 250, 350, 450], "gas_pressure_Pa": 10, "log10_collisions_with_a_site_per_second": [4.2, 4.1, 4.1, 4.1], "the_whole_molecule": {"vibrations": "calculated", "entropy_of_adsorption_J_per_mol_K_at_250_C_and_1_bar": -189, "desorption": {"log10_prefactor_per_second_at_250_C": 17.8, "arrhenius_activation_energy_eV_at_250_C": {"r²SCAN+rVV10": 0.52, "rev-vdW-DF2": 0.52, "optB88-vdW": 0.76, "HSE06-D3(BJ)": 0.68, "ωB97M-V": 0.68}, "log10_rate_constant_per_second": {"r²SCAN+rVV10": [11.5, 12.7, "at once", "at once"], "rev-vdW-DF2": [11.5, 12.7, "at once", "at once"], "optB88-vdW": [8.7, 10.5, 11.6, 12.4], "HSE06-D3(BJ)": [9.6, 11.2, 12.2, 13.0], "ωB97M-V": [9.7, 11.2, 12.3, 13.0], "spread": [2.8, 2.2, null, null]}}, "log10_share_of_sites_taken_if_it_did_not_react": {"r²SCAN+rVV10": [-7.3, -8.6, -9.4, -10.0], "rev-vdW-DF2": [-7.3, -8.6, -9.4, -10.0], "optB88-vdW": [-4.6, -6.3, -7.5, -8.4], "HSE06-D3(BJ)": [-5.4, -7.1, -8.1, -8.9], "ωB97M-V": [-5.5, -7.1, -8.2, -8.9], "spread": [2.7, 2.3, 1.9, 1.6]}}, "reactions": [{"equation": "Si–H* + Ru(EtCp)(dmpd) → Si–Ru(EtCp)* + Hdmpd", "note": "An approximate top stands in for its transition state, so its rate is rough.", "vibrations": "calculated", "over_its_transition_state_from_the_bound_molecule": {"log10_prefactor_per_second_at_250_C": 13.2, "arrhenius_activation_energy_eV_at_250_C": {"r²SCAN+rVV10": 1.5, "rev-vdW-DF2": 1.46, "optB88-vdW": 1.51, "HSE06-D3(BJ)": 1.51}, "log10_rate_constant_per_second": {"r²SCAN+rVV10": [-4.7, -1.3, 1.0, 2.7], "rev-vdW-DF2": [-4.2, -0.9, 1.4, 3.0], "optB88-vdW": [-4.9, -1.4, 0.9, 2.6], "HSE06-D3(BJ)": [-4.8, -1.4, 1.0, 2.6], "spread": [0.7, 0.5, 0.5, 0.4]}}, "log10_reverse_rate_constant_per_second": {"r²SCAN+rVV10": [-2.5, 0.5, 2.6, 4.2], "rev-vdW-DF2": [-1.5, 1.4, 3.3, 4.8], "optB88-vdW": [-2.3, 0.7, 2.8, 4.3], "HSE06-D3(BJ)": [-3.4, -0.1, 2.1, 3.7], "spread": [1.9, 1.5, 1.2, 1.1]}, "desorption_of_its_by_product": {"log10_prefactor_per_second_at_250_C": 19.8, "arrhenius_activation_energy_eV_at_250_C": {"r²SCAN+rVV10": 1.62, "rev-vdW-DF2": 1.52, "optB88-vdW": 1.64, "HSE06-D3(BJ)": 1.65}, "log10_rate_constant_per_second": {"r²SCAN+rVV10": [0.5, 4.2, 6.7, 8.4], "rev-vdW-DF2": [1.7, 5.2, 7.5, 9.2], "optB88-vdW": [0.2, 4.0, 6.5, 8.3], "HSE06-D3(BJ)": [0.1, 3.9, 6.4, 8.2], "spread": [1.6, 1.3, 1.1, 1.0]}}, "log10_chance_that_a_colliding_molecule_reacts_before_it_leaves": {"r²SCAN+rVV10": [-16.2, -14.0, -12.5, -11.4], "rev-vdW-DF2": [-15.7, -13.6, -12.2, -11.1], "optB88-vdW": [-13.6, -11.9, -10.7, -9.9], "HSE06-D3(BJ)": [-14.4, -12.6, -11.3, -10.3], "spread": [2.6, 2.1, 1.8, 1.5]}, "log10_rate_per_site_per_second_if_it_were_the_only_reaction": {"r²SCAN+rVV10": [-12.0, -9.9, -8.4, -7.3], "rev-vdW-DF2": [-11.6, -9.5, -8.1, -7.0], "optB88-vdW": [-9.4, -7.8, -6.6, -5.8], "HSE06-D3(BJ)": [-10.3, -8.4, -7.2, -6.3], "spread": [2.6, 2.1, 1.8, 1.5]}}, {"equation": "Si–H* + Ru(EtCp)(dmpd) → Si–Ru(dmpd)* + EtCpH, with further changes of bonds", "vibrations": "calculated and estimated", "over_its_transition_state_from_the_bound_molecule": {"log10_prefactor_per_second_at_250_C": 13.2, "log10_rate_constant_per_second": {"r²SCAN+rVV10": [-5.8, -2.2, 0.3, 2.1], "rev-vdW-DF2": [-4.9, -1.5, 0.9, 2.6], "optB88-vdW": [-4.6, -1.2, 1.1, 2.8], "HSE06-D3(BJ)": [-7.0, -3.2, -0.5, 1.4], "spread": [2.4, 2.0, 1.6, 1.4]}}, "log10_rate_per_site_per_second_if_it_were_the_only_reaction": {"r²SCAN+rVV10": [-13.1, -10.8, -9.1, -7.9], "rev-vdW-DF2": [-12.3, -10.1, -8.5, -7.4], "optB88-vdW": [-9.2, -7.6, -6.4, -5.6], "HSE06-D3(BJ)": [-12.5, -10.2, -8.7, -7.5], "spread": [3.9, 3.2, 2.7, 2.3]}}]}, "notes_on_the_results": {"doubts": ["The bound molecule comes within 2.6 Å of its periodic image, so its energy includes that contact."]}, "run_times": ["placing of the adsorbate's starts, by geometry alone: 6 s on 4 vCPUs (Intel Xeon).", "relaxations with a learned potential, and not DFT, 2 runs (115 atoms): 2 to 29 s each on one shared H100.", "anneals by molecular dynamics, and relaxations with a learned potential, and not DFT, 4 runs (96 to 115 atoms): 38 to 59 s each on one shared H100.", "search for poses with the learned potential PET-MAD-S 1.6.0 and D3 (115 atoms): 1,412 s on 16 vCPUs (AMD EPYC).", "r²SCAN+rVV10 relaxation, with the learned potential PET-MAD choosing the steps, 19 runs (80 to 115 atoms): 31 to 1,071 s each on 16 vCPUs (AMD EPYC, Intel Xeon).", "r²SCAN+rVV10 single point, with a search for lower electronic states, 31 runs (80 to 115 atoms): 51 to 546 s each on 16 vCPUs (AMD EPYC, Intel Xeon).", "r²SCAN+rVV10 relaxation of a molecule in the DFT code, with the learned potential PET-MAD choosing the steps (35 atoms): 41 s on 16 vCPUs (AMD EPYC).", "r²SCAN+rVV10 single point of a molecule in the DFT code, with a search for lower electronic states (35 atoms): 61 s on 16 vCPUs (AMD EPYC).", "search for the step's paths with the learned potential PET-MAD and D3(BJ), 3 runs (115 atoms): 2,740 to 9,792 s each on 32 vCPUs (AMD EPYC, Intel Xeon).", "first guesses at the step's saddles with the learned potential PET-MAD and D3(BJ), 3 runs (115 atoms): 321 to 372 s each on 16 vCPUs (Intel Xeon).", "searches for saddles and their ends with a learned potential, and not DFT, 9 runs (115 atoms): 16 to 744 s each on one shared H100.", "turning groups about their bonds, with no energies, 3 runs: 2 s each on 4 vCPUs (AMD EPYC).", "checks of the proposed structures with the learned potential PET-MAD and D3(BJ), 3 runs (115 atoms): 316 to 349 s each on 8 vCPUs (AMD EPYC).", "r²SCAN+rVV10 search for saddles and their ends in the DFT code, with the learned potential PET-MAD choosing the steps, 2 runs (115 atoms): 2,300 to 15,826 s each on 32 vCPUs (AMD EPYC, Intel Xeon).", "r²SCAN+rVV10 search for saddles and their ends in the DFT code, with the learned potential PET-MAD choosing the steps, 5 runs (115 atoms): 456 to 5,253 s each on 16 vCPUs (AMD EPYC, Intel Xeon).", "r²SCAN+rVV10 relaxation of a molecule in the DFT code, with the learned potential PET-MAD choosing the steps, 3 runs (17 to 19 atoms): 21 to 67 s each on 8 vCPUs (AMD EPYC, Intel Xeon).", "r²SCAN+rVV10 single point of a molecule in the DFT code, with a search for lower electronic states, 3 runs (17 to 19 atoms): 36 to 109 s each on 8 vCPUs (AMD EPYC, Intel Xeon).", "rev-vdW-DF2 single point of a molecule in the DFT code, with a search for lower electronic states (35 atoms): 25 s on 16 vCPUs (Intel Xeon).", "optB88-vdW single point of a molecule in the DFT code, with a search for lower electronic states (35 atoms): 23 s on 16 vCPUs (AMD EPYC).", "HSE06-D3(BJ) single point of a molecule in the DFT code, with a search for lower electronic states (35 atoms): 10 s on one H200.", "rev-vdW-DF2 single point of a molecule in the DFT code, with a search for lower electronic states, 3 runs (17 to 19 atoms): 34 to 60 s each on 8 vCPUs (Intel Xeon).", "optB88-vdW single point of a molecule in the DFT code, with a search for lower electronic states, 3 runs (17 to 19 atoms): 37 to 78 s each on 8 vCPUs (Intel Xeon).", "HSE06-D3(BJ) single point of a molecule in the DFT code, with a search for lower electronic states (19 atoms): 20 s on 16 vCPUs (AMD EPYC).", "rev-vdW-DF2 single point, with a search for lower electronic states, 4 runs (80 to 115 atoms): 32 to 114 s each on 16 vCPUs (AMD EPYC, Intel Xeon).", "optB88-vdW single point, with a search for lower electronic states, 4 runs (80 to 115 atoms): 35 to 228 s each on 16 vCPUs (AMD EPYC, Intel Xeon).", "HSE06-D3(BJ) single point, with a search for lower electronic states (80 atoms): 20 s on one H200.", "rev-vdW-DF2 single points on 5 structures in the DFT code, with a search for lower electronic states, 3 runs (115 atoms): 284 to 502 s each on 16 vCPUs (AMD EPYC, Intel Xeon).", "optB88-vdW single points on 5 structures in the DFT code, with a search for lower electronic states, 3 runs (115 atoms): 297 to 732 s each on 16 vCPUs (AMD EPYC, Intel Xeon).", "HSE06-D3(BJ) single points on 5 structures in the DFT code, with a search for lower electronic states, 3 runs (115 atoms): 2,053 to 2,789 s each on 16 vCPUs (AMD EPYC).", "HSE06-D3(BJ) single point of a molecule in the DFT code, with a search for lower electronic states, 2 runs (17 atoms): 46 to 87 s each on 8 vCPUs (Intel Xeon).", "r²SCAN+rVV10 force constants by finite differences in the DFT code, 33 runs (35 to 115 atoms): 53 to 3,942 s each on 16 vCPUs (AMD EPYC, Intel Xeon).", "ωB97M-V single point, with a search for lower electronic states (80 atoms): 55 s on one H100.", "ωB97M-V single point of a molecule in the DFT code, with a search for lower electronic states (35 atoms): 17 s on one H200.", "HSE06-D3(BJ) single point, with a search for lower electronic states, 3 runs (96 to 115 atoms): 271 to 909 s each on 16 vCPUs (AMD EPYC, Intel Xeon).", "ωB97M-V single point, with a search for lower electronic states (115 atoms): 1,766 s on 16 vCPUs (AMD EPYC).", "r²SCAN+rVV10 force constants by finite differences in the DFT code (19 atoms): 1,260 s on 8 vCPUs (Intel Xeon)."]}